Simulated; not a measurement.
{"material": "amorphous C₉₂H₈ at 3.156 g/cm³", "family": "covalent amorphous films", "design": {"base": "C", "second": "H", "second_percent": 8, "third": null, "third_percent": 0, "fourth": null, "fourth_percent": 0, "packing": 95}, "nominal_atomic_percent": {"C": 92.0, "H": 8.0}, "method": "One cell of this glass, which learned potentials quenched from the melt and DFT then relaxed. One cell's values scatter about the glass's. Springs hindered gas molecules from forming while it was hot, and where there is Si they also hinder any O from bonding to C or H. The density is an input. So fast a quench leaves far more dangling bonds than a real film has, and the composition may really crystallise or unmix. VASP then calculated the cells in r²SCAN+rVV10 at one k-point, without spin. A cell counts as relaxed if no force is over 0.15 eV/Å. A learned potential proposes how the ions follow a strain or a field, and directions in which it slides are pinned. That can leave one cell's modulus a fifth too high. The moduli are Voigt's averages, an upper bound. Neighbours are counted within 0.4 Å of the sum of their covalent radii but not across four-membered rings, and their means are over the atoms other than hydrogen. The mean bond length averages each kind of bond's median, and leaves out bonds to hydrogen. The formation energy is from the elements' crystals and molecules, whose runs had their own cutoff and k-meshes, with no correction. The electrons' responses are plain r²SCAN's. The spectrum is of independent electrons on a finer mesh, with the empty bands raised by HSE06's shift. The index is at 633 nm, from ε∞ in a finite field, with that spectrum's dispersion. A defect's absorption can pull a cell's index below √ε∞.", "check_against_measurements": {"summary": "Against measurements on deposited films, at their measured densities, this method's mean error, and its root-mean-square error in a change, were: Young's modulus 15% high and 31% (9 cases, and 4 with no value); index 31% high and 76% (10 cases, and 7 with no value); dielectric constant κ 4% low and 23% (13 cases, and 1 with no value). Over amorphous materials of all sorts, they were 1% high and 2% for 50 bond lengths, and 1% high and 13% for 53 coordination numbers. The index did no better than predicting no change. No formation energy or thermal conductivity was compared.", "properties": {"Young's modulus": {"bar": "missed, with an error in a change of 31%, against a bar of 22% and 143% for predicting no change", "least_change_taken_as_resolved": "37%"}, "dielectric constant κ": {"bar": "missed, with an error in a change of 23%, against a bar of 15% and 40% for predicting no change", "least_change_taken_as_resolved": "27%"}, "mean bond length": {"bar": "missed, with an error in a change of 2.7% among films, against a bar of 2% and 22% for predicting no change", "least_change_taken_as_resolved": "4%"}, "mean coordination number": {"bar": "missed, with an error in a change of 13% (15% among films), against a bar of 10% and 69% for predicting no change", "least_change_taken_as_resolved": "17%"}}, "failed": {"refractive index": "an error in a change of 76%, against a bar of 3.5% and 18% for predicting no change"}}, "atoms_in_the_cell": {"C": 95, "H": 8}, "density_g_per_cm3": 3.156, "youngs_modulus_gpa": 765.197, "mean_coordination": 3.789, "mean_bond_length_angstrom": 1.509, "formation_energy_ev_per_atom": 0.508, "pressure_gpa": 22.425, "bulk_modulus_gpa": 385.203, "shear_modulus_gpa": 327.309, "hse06_gap_between_levels_at_gamma_ev": 0.696, "failures": ["It gave no response to a field. Its gap in r²SCAN is under 0.25 eV, which is too narrow for a finite field."], "structure_from_the_learned_potential": {"cubic_cell_side_angstrom": 8.456, "positions_angstrom": {"C": [[7.236, 2.685, 3.531], [6.041, 8.121, 0.648], [0.987, 3.0, 5.237], [0.579, 4.367, 5.636], [7.302, 7.698, 2.795], [0.508, 4.51, 7.174], [3.4, 6.709, 2.006], [4.631, 4.364, 2.773], [2.637, 0.51, 1.134], [7.603, 4.69, 4.891], [5.763, 4.292, 2.114], [7.176, 7.99, 7.025], [6.652, 0.704, 4.825], [3.482, 0.2, 3.444], [4.148, 2.367, 0.309], [1.968, 5.402, 3.754], [7.531, 4.006, 0.639], [1.44, 4.354, 1.65], [6.215, 3.478, 1.028], [7.289, 2.08, 4.911], [1.6, 5.328, 5.17], [4.343, 0.243, 7.427], [3.245, 6.193, 3.458], [4.638, 1.113, 3.728], [2.195, 6.677, 1.139], [0.094, 7.702, 0.674], [3.149, 1.806, 5.072], [2.622, 3.102, 6.961], [3.448, 7.43, 4.296], [0.003, 6.193, 0.595], [3.152, 2.888, 1.339], [5.546, 0.988, 2.616], [7.675, 2.308, 7.305], [4.127, 2.463, 4.099], [8.327, 3.495, 3.01], [4.541, 4.609, 5.136], [4.975, 2.406, 6.468], [2.28, 2.664, 5.789], [2.114, 4.06, 3.084], [6.791, 5.35, 2.354], [1.065, 8.38, 7.07], [4.298, 1.119, 6.058], [2.026, 1.792, 1.623], [1.543, 1.738, 3.099], [2.652, 6.523, 8.108], [5.616, 2.564, 0.299], [7.332, 5.418, 1.011], [4.449, 6.665, 6.309], [7.753, 3.763, 7.632], [1.142, 3.056, 3.669], [6.853, 1.66, 2.574], [2.957, 5.047, 8.126], [3.918, 0.9, 0.27], [5.099, 3.245, 5.084], [0.003, 7.169, 3.601], [2.366, 0.993, 4.043], [5.173, 0.441, 5.029], [7.98, 4.89, 3.37], [0.642, 5.943, 3.082], [3.63, 8.203, 2.056], [1.076, 5.773, 1.595], [5.441, 6.492, 3.942], [7.736, 1.256, 1.434], [7.292, 6.407, 6.977], [6.736, 0.415, 3.37], [8.231, 1.49, 8.414], [4.444, 5.262, 6.284], [7.433, 8.236, 1.412], [4.909, 0.297, 1.429], [0.498, 0.528, 5.767], [1.393, 6.835, 7.152], [7.619, 8.299, 5.608], [4.005, 3.087, 7.412], [3.869, 7.292, 7.363], [4.258, 4.582, 7.572], [0.226, 5.964, 7.58], [2.31, 7.537, 5.128], [7.361, 5.999, 5.538], [8.376, 0.061, 7.925], [1.534, 0.126, 4.826], [5.97, 0.287, 7.676], [2.424, 4.059, 0.67], [1.874, 4.045, 7.712], [6.587, 3.373, 4.726], [4.492, 5.347, 3.841], [3.524, 3.403, 2.808], [0.216, 3.434, 1.526], [1.804, 6.454, 5.834], [0.588, 2.02, 1.07], [4.82, 7.387, 4.987], [1.501, 7.959, 1.274], [8.432, 1.995, 5.832], [7.883, 7.054, 4.9], [6.16, 1.907, 7.476], [6.316, 6.601, 2.953]], "H": [[4.235, 6.214, 1.521], [5.869, 7.051, 0.492], [1.298, 8.074, 2.341], [0.644, 1.14, 3.077], [5.056, 4.837, 8.269], [1.921, 0.512, 7.379], [6.899, 4.22, 7.136], [6.524, 5.945, 7.581]]}}, "structure_relaxed_by_dft": {"cubic_cell_side_angstrom": 8.456, "positions_angstrom": {"C": [[7.238, 2.693, 3.541], [6.035, 8.111, 0.654], [0.981, 3.003, 5.239], [0.576, 4.377, 5.635], [7.29, 7.698, 2.793], [0.516, 4.513, 7.172], [3.399, 6.705, 2.012], [4.624, 4.361, 2.774], [2.63, 0.504, 1.143], [7.607, 4.697, 4.894], [5.749, 4.292, 2.098], [7.174, 7.984, 7.026], [6.653, 0.704, 4.829], [3.483, 0.203, 3.446], [4.154, 2.369, 0.303], [1.966, 5.401, 3.749], [7.543, 3.988, 0.638], [1.441, 4.346, 1.644], [6.216, 3.477, 1.017], [7.288, 2.084, 4.913], [1.594, 5.332, 5.165], [4.344, 0.254, 7.418], [3.241, 6.187, 3.462], [4.642, 1.119, 3.722], [2.196, 6.677, 1.144], [0.093, 7.701, 0.675], [3.152, 1.817, 5.071], [2.637, 3.124, 6.947], [3.447, 7.428, 4.289], [0.014, 6.193, 0.586], [3.152, 2.886, 1.341], [5.545, 1.002, 2.595], [7.681, 2.305, 7.292], [4.13, 2.471, 4.096], [8.328, 3.493, 3.004], [4.561, 4.608, 5.145], [4.982, 2.407, 6.458], [2.273, 2.663, 5.794], [2.114, 4.06, 3.08], [6.771, 5.346, 2.349], [1.064, 8.386, 7.074], [4.293, 1.127, 6.054], [2.029, 1.788, 1.636], [1.543, 1.738, 3.106], [2.653, 6.526, 8.112], [5.618, 2.558, 0.289], [7.353, 5.397, 1.021], [4.436, 6.671, 6.306], [7.761, 3.761, 7.629], [1.142, 3.057, 3.675], [6.848, 1.665, 2.575], [2.962, 5.053, 8.129], [3.922, 0.901, 0.268], [5.102, 3.243, 5.089], [8.445, 7.16, 3.603], [2.375, 0.999, 4.053], [5.176, 0.445, 5.024], [7.986, 4.903, 3.368], [0.649, 5.934, 3.074], [3.622, 8.203, 2.054], [1.079, 5.77, 1.583], [5.439, 6.484, 3.952], [7.733, 1.264, 1.424], [7.299, 6.409, 6.988], [6.729, 0.419, 3.364], [8.221, 1.489, 8.412], [4.453, 5.27, 6.288], [7.427, 8.235, 1.411], [4.902, 0.301, 1.42], [0.495, 0.538, 5.778], [1.398, 6.84, 7.15], [7.613, 8.3, 5.612], [4.018, 3.096, 7.407], [3.864, 7.3, 7.362], [4.275, 4.593, 7.58], [0.235, 5.964, 7.579], [2.304, 7.527, 5.114], [7.337, 6.007, 5.548], [8.37, 0.06, 7.926], [1.535, 0.129, 4.832], [5.964, 0.285, 7.676], [2.431, 4.05, 0.665], [1.886, 4.059, 7.705], [6.592, 3.382, 4.72], [4.493, 5.339, 3.844], [3.522, 3.405, 2.81], [0.222, 3.426, 1.527], [1.815, 6.449, 5.836], [0.592, 2.013, 1.084], [4.817, 7.394, 4.98], [1.493, 7.958, 1.279], [8.426, 2.001, 5.835], [7.884, 7.05, 4.91], [6.165, 1.906, 7.467], [6.303, 6.594, 2.949]], "H": [[4.235, 6.197, 1.533], [5.849, 7.038, 0.498], [1.29, 8.075, 2.349], [0.642, 1.135, 3.079], [5.073, 4.842, 8.277], [1.92, 0.514, 7.394], [6.91, 4.221, 7.126], [6.544, 5.944, 7.621]]}}, "run_times": ["melt and quenches on learned NEPs in LAMMPS, and an anneal on PET-MAD-S 1.6, 6 runs (103 to 110 atoms): 7,453 to 9,628 s each on 4 vCPUs (AMD EPYC).", "r²SCAN+rVV10 relaxation in VASP, 5 runs (103 to 110 atoms): 181 to 549 s each on 16 vCPUs (AMD EPYC, Intel Xeon).", "r²SCAN response to a field in VASP, with no result, 3 runs: 28 to 81 s each on 16 vCPUs (AMD EPYC, Intel Xeon).", "r²SCAN+rVV10 elastic constants in VASP, 5 runs (103 to 110 atoms): 610 to 928 s each on 16 vCPUs (AMD EPYC).", "HSE06 levels in VASP, 4 runs (103 to 110 atoms): 70 to 401 s each on 16 vCPUs (AMD EPYC, Intel Xeon).", "r²SCAN optical spectrum in VASP, 4 runs (103 to 110 atoms): 264 to 358 s each on 16 vCPUs (AMD EPYC, Intel Xeon).", "r²SCAN response to a field in VASP (110 atoms): 3,285 s on 16 vCPUs (AMD EPYC).", "r²SCAN+rVV10 force constants in VASP (110 atoms): 1,316 s on 16 vCPUs (AMD EPYC)."]}